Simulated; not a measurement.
{"property": "binding energies and charge levels of a defect pair", "host": "rutile TiO₂", "formula": "TiO2", "space_group": "P4_2/mnm", "defect": "an interstitial H next to an interstitial H", "symbol": "H_i–H_i", "method": "The defects' values and the gaps are calculated by DFT, and not measured. The main ones are the hybrid HSE06's, with r²SCAN's beside them where those were obtained. The program is the DFT code, a plane-wave PAW code, at 420 eV, with one mean-value k-point in each supercell. In every functional the cell is held at r²SCAN's lattice, and the host's sites and the distances between them are r²SCAN's. At each charge r²SCAN relaxed many starts in the small cell (sites, bonds made or broken, spins and random moves), and the best of those in the main cell. HSE06 then relaxed the best few at the charges that might be stable, with further starts where a carrier might settle on one atom. Charged cells have Kumagai and Oba's correction (Phys. Rev. B 89, 195205), by our own code, with the static permittivity. Band edges are the perfect crystal's in the same functional, a hybrid's from a coarse mesh plus r²SCAN's change to a fine one, and they aren't shifted to the measured gap. As a check of the size, r²SCAN's lowest structures were relaxed again in the large cell. There is no spin–orbit coupling, dispersion term or vibrational energy. Each run's spin is collinear and fixed. Open shells with no net spin were tried only on dangling bonds in a covalent crystal, or where some moments had turned over by themselves. Holes on separate anions were mostly tried only with parallel spins, so their net spin is undecided.", "known_error": "Against 60 measured levels of pairs, most of them in Si and none a deep one in an oxide, this method's HSE06 missed by 0.09 eV on average and by at most 0.42, so close levels or spins may be in the wrong order, and 14 of the 60 came out metastable or at or beyond a band's edge. Against 18 measured binding energies HSE06 missed by 0.21 eV on average and by at most 0.74, nearly always binding too strongly. Other functionals' values weren't checked against measurements. Levels in wide-gap oxides and nitrides are probably less sure, since they move with the share of exact exchange. The large cell moved about 95% of r²SCAN's levels and bindings by 0.09 eV or less, though it tends to move a layered host's further. Searching 61 defects again, with three times the random moves, found a lower state in HSE06 for 5 of them, by 0.2 to 0.5 eV, and at 7 of 183 stable charges.", "definitions": "The two parts are nearest neighbours of their kinds of site, and an interstitial lies beside its partner or on an atom beside it. A binding energy is the separate parts' energy less the pair's, so it's positive where they attract. At a fixed charge the parts share it in the cheapest way that their counted states allow, which may leave a hole (h⁺) or an electron (e⁻) to the crystal. At a given Fermi level each has its own stable charge, and electrons come and go at that level. A neutral defect is the lowest of its neutral state and its charged ones with their carriers given to the crystal, at the band's edge or self-trapped. Each charge has the lowest sites, shape and spin that were found for it, so a level may join states on unlike sites. Levels are thermodynamic. Stable charges, structures and unlabelled values are HSE06's. A level at or just beyond an edge is of a localised state, and may lie inside the real gap, above all where HSE06's is too narrow. Another functional's values are for the same charges, from its own valence band, and may lie outside its own gap. They're left out where no such state was obtained in it, or its lowest isn't counted. A state isn't counted if a carrier has over 30% of its weight spread on the far half of the atoms, so shallow, hydrogen-like levels are missing, and such a donor or acceptor shows as charged across the gap. Nor is one in which the host breaks down at an extreme charge, by joining its anions with more holes than the parts bring or by further atoms leaving their sites, though most that have a milder charge's shape do count, as do most pairs with v_O at +2. Such states weren't searched in full. A state's energy is its cell's less the perfect cell's, with its electrons exchanged at the valence band's top and no reservoir for its atoms. Its nearest atoms are in Å from its middle. An atom's moment is the spin in its share of the cell, which can be a neighbour's dangling bond's. A small v is a vacancy.", "notes_with_values_in_HSE06_unless_they_name_another_method": ["Some of these results are doubtful; see the notes after them."], "band_gap_eV": {"HSE06": 3.38, "r2SCAN": 2.22}, "binding_energies": {"at_fixed_charge": [{"reaction": "H_i(+1) + H_i(+1) → H_i–H_i(+2)", "binding_eV": {"HSE06": 0.01, "r2SCAN": 0.02, "r2SCAN_in_the_large_cell": 0.04}}, {"reaction": "H_i(0) + H_i(0) → H_i–H_i(0)", "binding_eV": {"HSE06": 0.03}}], "by_fermi_level_in_HSE06": [{"fermi_level": "the host's own trapped hole's", "reaction": "H_i(+1) + H_i(+1) → H_i–H_i(+2)", "binding_eV": {"HSE06": 0.01}}, {"fermi_level": "mid-gap", "reaction": "H_i(+1) + H_i(+1) → H_i–H_i(+2)", "binding_eV": {"HSE06": 0.01}}, {"fermi_level": "the host's own trapped electron's", "reaction": "H_i(0) + H_i(0) → H_i–H_i(0)", "binding_eV": {"HSE06": 0.03}}], "between_neutral_defects_in_HSE06": {"binding_eV": {"HSE06": 0.03}, "with_their_carriers_in_the_crystal": []}}, "stable_charges_in_HSE06": [2, 0], "charge_transition_levels": [{"transition": "(+2/0)", "above_valence_band_eV": {"HSE06": 3.15}, "below_conduction_band_in_HSE06_eV": 0.23}], "levels_of_metastable_charges_between": [{"transition": "(+2/+1)", "above_valence_band_eV": {"HSE06": 3.18}, "below_conduction_band_in_HSE06_eV": 0.21}, {"transition": "(+1/0)", "above_valence_band_eV": {"HSE06": 3.13}, "below_conduction_band_in_HSE06_eV": 0.26}], "parts_alone": {"H_i": {"stable_charges_in_HSE06": [1, 0], "charge_transition_levels": [{"transition": "(+1/0)", "above_valence_band_eV": {"HSE06": 3.16}, "below_conduction_band_in_HSE06_eV": 0.22}]}}, "states": [{"method": "HSE06", "charge": 2, "stable_for_fermi_levels_eV": [0.0, 3.15], "net_spin_μB": 0, "structure": "One H lies between the sites, with 1 O at 0.98 Å. One H lies between the sites, with 1 O at 0.98 Å. Those two atoms are 3.38 Å apart.", "energy_eV": {"HSE06": -37.556}, "of_which_Kumagai_Oba_correction_eV": 0.058, "nearest_atoms": ["H -0.97 1.14 -0.78", "H 0.97 -1.14 0.78", "O 0.38 -0.37 0.71", "O -0.35 1.89 -0.75", "O -1.99 -0.62 -0.77", "O 1.98 -2.91 0.70", "O 2.59 -0.67 2.17", "O -2.57 1.62 -2.24", "O -2.59 1.63 0.70", "O 2.61 -0.68 -0.78", "O -0.29 -2.49 2.18", "O 0.30 -0.19 -2.25", "Ti -1.36 -1.59 0.70", "Ti 1.40 0.73 -0.84", "O -0.29 -2.49 -0.78", "Ti 1.16 0.87 2.25", "Ti -1.23 3.11 -2.34", "Ti -1.18 3.12 0.78", "Ti -3.61 0.76 -0.78", "Ti 3.60 -1.58 0.70"], "next_state_found": {"method": "HSE06", "higher_by_eV": {"HSE06": 0.06}, "net_spin_μB": 0, "structure": "One H lies between the sites, with 1 O at 0.97 Å. One H lies between the sites, with 1 O at 0.97 Å. Those two atoms are 3.73 Å apart."}}, {"method": "HSE06", "charge": 1, "stable_for_fermi_levels_eV": null, "net_spin_μB": 1, "structure": "One H lies between the sites, with 1 O at 0.98 Å. One H lies between the sites, with 1 O at 0.98 Å. Those two atoms are 3.38 Å apart. Its largest moments, in μB, are 0.72 on Ti.", "energy_eV": {"HSE06": -34.378}, "of_which_Kumagai_Oba_correction_eV": 0.029}, {"method": "HSE06", "charge": 0, "stable_for_fermi_levels_eV": [3.15, 3.38], "net_spin_μB": 2, "structure": "One H lies between the sites, with 1 O at 0.97 Å. One H lies between the sites, with 1 O at 0.97 Å. Those two atoms are 3.39 Å apart. Its largest moments, in μB, are 0.73 on Ti and 0.71 on Ti.", "energy_eV": {"HSE06": -31.252}, "of_which_Kumagai_Oba_correction_eV": 0, "nearest_atoms": ["H -0.97 1.15 -0.78", "H 0.97 -1.15 0.78", "O -0.35 1.89 -0.76", "O 0.39 -0.37 0.71", "O 2.03 -2.87 0.61", "O -2.00 -0.64 -0.78", "O 2.60 -0.68 2.15", "O -2.57 1.62 0.67", "O -2.56 1.61 -2.26", "O -0.29 -2.49 2.16", "O 0.29 -0.23 -2.19", "O 2.63 -0.68 -0.82", "Ti -1.36 -1.63 0.69", "Ti 1.39 0.70 -0.89", "O -0.30 -2.51 -0.79", "Ti 1.17 0.87 2.22", "Ti -1.16 3.14 0.75", "Ti -1.21 3.08 -2.38", "Ti 3.58 -1.62 0.68", "Ti -3.59 0.74 -0.80", "Ti 1.14 -3.87 2.15", "Ti 1.13 0.72 -3.77"], "next_state_found": {"method": "HSE06", "higher_by_eV": {"HSE06": 0.08}, "net_spin_μB": 2, "structure": "One H lies between the sites, with 1 O at 0.97 Å. One H lies between the sites, with 1 O at 0.98 Å. Those two atoms are 3.37 Å apart. Its largest moments, in μB, are 0.75 on Ti and 0.73 on Ti."}}], "search": {"charges_tried": [-2, -1, 0, 1, 2], "r2SCAN_relaxations_in_the_small_cell": 188, "r2SCAN_relaxations_in_the_main_cell": 19, "HSE06_relaxations": 15}, "host_crystal": {"lattice": "relaxed in r²SCAN", "primitive_cell_Å": ["0.0000 0.0000 2.9535", "4.5969 0.0000 0.0000", "0.0000 4.5969 0.0000"], "atoms_Å": ["Ti 0.0000 0.0000 0.0000", "Ti 2.2985 2.2985 1.4767", "O 1.4004 1.4004 0.0000", "O 3.1965 3.1965 0.0000", "O 0.8980 3.6989 1.4767", "O 3.6989 0.8980 1.4767"], "static_permittivity_in_r2SCAN_xx_yy_zz": ["taken as 300, since a polar vibration is very soft", "taken as 300, since a polar vibration is very soft", "taken as 300, since a polar vibration is very soft"], "supercells": {"small": {"atoms": 78, "nearest_image_Å": 9.7}, "main": {"atoms": 144, "nearest_image_Å": 12.8, "matrix": [[3, 0, 2], [-3, 2, 0], [-3, 0, 2]], "k_point": [0.23, -0.23, 0.25]}, "large": {"atoms": 324, "nearest_image_Å": 16.4}}}, "notes_on_the_results": {"notes_with_values_in_HSE06_unless_they_name_another_method": ["This host has a very soft polar vibration, so its defects' energies depend more than most on the cell and the lattice.", "In HSE06 the host traps a hole by itself, 0.20 eV from the band's edge, so a further one that a defect holds no more than 0.05 eV deeper isn't counted.", "In HSE06 the host traps an electron by itself, 0.10 eV from the band's edge, so a further one that a defect holds no more than 0.05 eV deeper isn't counted."]}, "run_times": ["search of many r²SCAN relaxations, four at a time, in the small cell, 7 runs (79 to 80 atoms): 411 to 1,208 s each on 16 vCPUs (AMD EPYC).", "r²SCAN relaxation, in the main cell, 20 runs: 44 to 425 s each on 8 vCPUs (AMD EPYC).", "HSE06 band edges, in the primitive cell (6 atoms): 9 s on 32 vCPUs (AMD EPYC).", "r²SCAN band edges, in the primitive cell, 2 runs (6 atoms): 6 to 11 s each on 32 vCPUs (AMD EPYC).", "HSE06 relaxation, in the main cell, 16 runs: 6 to 25 s each on one H100.", "r²SCAN relaxation, in the large cell: 66 s on 32 vCPUs (AMD EPYC).", "r²SCAN relaxation, in the large cell, 2 runs: 7 to 8 s each on one H100."]}